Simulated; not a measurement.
{"formula": "BaSb2O6", "space_group": "Fddd", "property": "spin–orbit splittings at the band edges", "method": {"name": "r²SCAN with spin–orbit coupling", "program": "dft", "known_error": "In our tests on 11 semiconductors with no atom heavier than tellurium, r²SCAN's split-off energies were typically 5% under the measured ones (in Carrier and Wei, arXiv:cond-mat/0403409), while its gaps are usually too narrow, and its spin splittings have had only one test against measurement (Sakano et al., arXiv:1205.3005)."}, "notes": ["The bands, and so the gap, were made self-consistent with spin–orbit coupling, with no atom moved.", "The crystal has an inversion, which with time reversal keeps every level twofold, so no band's spins are split.", "The remaining notes are on the crystal's structure and ground state.", "The gap in r²SCAN is typically 20 to 30% too narrow, by our tests."], "values": {"r²SCAN_gap_without_the_coupling_eV": 3.17, "r²SCAN_gap_with_the_coupling_eV": 3.17, "valence_top_at": "Γ", "conduction_bottom_at": "Γ", "valence_spin_splitting_meV": 0, "valence_spin_splitting_coefficient_α_eV_Å": 0, "conduction_spin_splitting_meV": 0, "conduction_spin_splitting_coefficient_α_eV_Å": 0}, "structure": {"origin_choice": 2, "cell": {"a": 7.673, "b": 7.904, "c": 18.361}, "sites": [["Ba", "8a", 0.125, 0.125, 0.125], ["Sb", "16g", 0.125, 0.125, 0.5399], ["O", "16e", 0.4635, 0.125, 0.125], ["O", "32h", 0.0871, 0.3761, 0.0252]], "relaxed_in": "r²SCAN", "starting_structure": "a guess, made by putting other elements into another crystal's structure, and relaxing or resizing it with learned potentials"}, "ground_state": {"method": "r²SCAN", "program": "dft", "energy_above_hull_meV_per_atom": 51, "magnetic_order": "none"}, "notes_on_the_results": {"notes": ["Without the coupling, neither edge is a threefold level that lies clear of the other bands, so no split-off energy is given.", "The remaining notes are on the crystal's structure and ground state.", "The crystal lies 51 meV per atom above another structure of this formula, a measured one (COD 2009658) in space group P-31m."]}, "run_times": {"this_property": ["r²SCAN+SOC single point with band energies (18 atoms, 32 k-points, with a search for the band edges over many further k-points): 22 s on 16 vCPUs (AMD EPYC)."]}}